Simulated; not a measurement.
{"formula": "Ca3Rh2Sb3", "space_group": "Cmcm", "property": "Mössbauer parameters", "of": {"nucleus": "121Sb"}, "method": {"name": "r²SCAN", "program": "dft", "known_error": "In our tests its isomer shifts missed 16 measured ones by 0.5 mm/s on average, and its quadrupole couplings missed 83 measured ones of various elements, three of them Sb's, by 10% in the median."}, "notes": ["The parameters are for atoms at rest. Velocities are for the γ ray of 37.13 keV. The coupling is eQVzz, for the ground level's tabulated quadrupole moment Q of −543 mb (Stone, IAEA, INDC(NDS)-0833, 2021). A site's number counts its element's sites in the structure's order.", "The isomer shift is against InSb, from the density at the nucleus by a straight line that is fitted to the measured shifts of 16 sites. In our tests that line put InSb itself at +0.47 mm/s, and not at zero. How well it ranks similar crystals hasn't been tested.", "Spin–orbit coupling is left out, which can move the gradients at and beside Sb. In our tests it moved some heavy elements' by next to nothing, and Bi's in Bi₂Se₃ by over half."], "structure": {"cell": {"a": 4.577, "b": 11.068, "c": 15.054}, "sites": [["Ca", "4c", 0, 0.1418, 0.25], ["Ca", "8f", 0, 0.4207, 0.1106], ["Rh", "8f", 0, 0.2922, 0.5991], ["Sb", "4c", 0, 0.8409, 0.25], ["Sb", "8f", 0, 0.1322, 0.0371]], "relaxed_in": "r²SCAN", "starting_structure": "a calculated one from the Open Quantum Materials Database"}, "values": {"sites": {"Sb1": {"isomer_shift_mm_per_s": 1.72, "quadrupole_coupling_mm_per_s": -3.41, "Vzz_1e21_V_per_m2": 7.79, "asymmetry": 0.59, "Vzz_axis": "along c"}, "Sb2": {"isomer_shift_mm_per_s": 1.0, "quadrupole_coupling_mm_per_s": -9.93, "Vzz_1e21_V_per_m2": 22.6, "asymmetry": 0.42, "Vzz_axis": "along b"}}, "mean_isomer_shift_mm_per_s": 1.24}, "ground_state": {"method": "r²SCAN", "program": "dft", "energy_above_hull_meV_per_atom": 33, "magnetic_order": "none"}, "notes_on_the_results": {"notes": ["By Löwdin's projections, Sb1's valence shell holds 1.53 s and 3.97 p electrons, of which the p orbital along the axis of Vzz holds 1.24 electrons, and the two across it 1.37 each on average; Sb2's valence shell holds 1.57 s and 3.57 p electrons, of which the p orbital along the axis of Vzz holds 1.04 electrons, and the two across it 1.26 each on average. These counts move charge from anions to cations, so they compare only between sites with like neighbours, and to about 0.03 electron. In our tests such counts followed large changes of a gradient, but not always those of about 10%. In a few test crystals an s electron was worth about −19 mm/s of shift, and a p electron +1."]}, "run_times": {"this_property": ["r²SCAN single point with electric field gradients, 2 runs (16 atoms): 12 s (480 k-points) and 15 s (288 k-points) on 16 vCPUs (AMD EPYC).", "r²SCAN single point (16 atoms, 288 k-points): 22 s on 16 vCPUs (AMD EPYC).", "Together these used 13 vCPU-minutes."]}}